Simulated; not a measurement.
{"formula": "Na4MgSi2Se6", "space_group": "C2", "property": "Pockels effect", "method": {"name": "r²SCAN perturbation theory for χ⁽²⁾, the Raman tensors, the Born charges and the vibrations at Γ, in a clamped cell at 0 K and at low optical frequency", "program": "The DFT code, with our own scripts for combining those by Veithen, Gonze and Ghosez's formula", "known_error": "In our tests on ten bulk crystals with gaps over 1.5 eV in r²SCAN, a main entry was typically 16% from the measured one and 0.6 to 1.3 times it, but three or four times off against films of AlN and GaN, and other entries were rougher."}, "notes": ["r is in Voigt's notation, with x along a, y along b and z normal to both. Symmetry gives the entries that aren't listed, and all change sign in the inverted crystal.", "Each largest value is over all polarisations of the light and directions of the field. The field's sense, which isn't given, is the one that makes r positive, and its parts' signs follow that.", "A field E changes the refractive index n by −n³rE/2.", "The electrons' and the ions' parts are given for the six largest entries only.", "The remaining notes are on the crystal's structure and ground state.", "The gap in r²SCAN is typically 20 to 30% too narrow, by our tests."], "structure": {"cell": {"a": 7.655, "b": 11.856, "c": 7.052, "beta": 106.79}, "sites": [["Na", "2a", 0, 0, 0], ["Na", "2a", 0, 0.3125, 0], ["Na", "2a", 0, 0.6369, 0], ["Na", "2b", 0, 0.4664, 0.5], ["Mg", "2b", 0, 0.8257, 0.5], ["Si", "4c", 0.1584, 0.1507, 0.5543], ["Se", "4c", 0.2298, 0.9856, 0.7305], ["Se", "4c", 0.2313, 0.8041, 0.2553], ["Se", "4c", 0.2355, 0.6598, 0.7153]], "relaxed_in": "r²SCAN", "starting_structure": "a calculated one from the Materials Project"}, "values": {"largest_r_pm_per_V": 0.49, "largest_n3r_pm_per_V": 5.28, "largest_n3r_over_the_permittivity_along_the_field_pm_per_V": 0.53, "of_the_largest_r": {"light_polarised": "at θ = 82° from z and φ = 127° from x", "field": "at θ = 82° from z and φ = 149° from x", "electrons_part_pm_per_V": 0.13, "ions_part_pm_per_V": 0.36, "clamped_permittivity_along_the_field": 9.99, "vibrations_that_give_most": [{"frequency_cm-1": 194, "part_pm_per_V": -0.19, "kinetic_energy": "80% on Mg and 16% on Se"}]}, "of_the_largest_n3r_over_the_permittivity": {"light_polarised": "at θ = 78° from z and φ = 125° from x", "field": "at θ = 89° from z and φ = −24° from x", "refractive_index": 2.206, "r_pm_per_V": 0.48, "electrons_part_pm_per_V": 0.11, "ions_part_pm_per_V": 0.38, "clamped_permittivity_along_the_field": 9.74, "vibrations_that_give_most": [{"frequency_cm-1": 194, "part_pm_per_V": -0.16, "kinetic_energy": "80% on Mg and 16% on Se"}]}, "r_pm_per_V": {"r22": 0.4, "r61": 0.39, "r32": -0.35, "r41": -0.25, "r52": 0.22, "r43": -0.14, "r12": 0.11, "r63": -0.11}, "electrons_parts_pm_per_V": {"r22": 0.49, "r61": -0.02, "r32": -0.31, "r41": -0.02, "r52": -0.03, "r43": -0.28}, "ions_parts_pm_per_V": {"r22": -0.09, "r61": 0.41, "r32": -0.04, "r41": -0.24, "r52": 0.25, "r43": 0.14}, "refractive_indices_for_light_polarised": {"at θ = 23° from z and φ = 0° from x": 2.104, "at θ = 67° from z and φ = 180° from x": 2.163, "along b": 2.232}}, "ground_state": {"method": "r²SCAN", "program": "dft", "energy_above_hull_meV_per_atom": 0, "magnetic_order": "none"}, "notes_on_the_results": {"notes": ["The electrons' response keeps r²SCAN's own gap, which is about 3.4 eV on its k-mesh, though a mesh can miss the band edges. The cell is clamped, as above its acoustic resonances, so the part that a piezoelectric strain adds is left out.", "The product n³r is largest for about the same light and field as r."]}, "run_times": {"this_property": ["r²SCAN DFPT Raman tensors and χ⁽²⁾ with their ground state (13 atoms, 3×3×3 k-mesh, 5×5×5 k-mesh for the density and further k-points of its own for the field's response): 4.1 min on 16 vCPUs (Intel Xeon).", "r²SCAN DFPT Γ-point phonons, permittivity and Born charges with their ground state (13 atoms, 30 k-points, further k-points of its own for the field's response): 52 s on 16 vCPUs (AMD EPYC).", "Together these used 79 vCPU-minutes."]}}